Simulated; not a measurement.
{"formula": "AlH3", "space_group": "Fd-3m", "property": "relaxed structure and formation energy", "method": {"name": "r²SCAN", "program": "dft", "known_error": "On compounds other than oxides and halides in our tests, it missed measured formation enthalpies by 0.06 eV per atom and volumes by 1.6% on average. Its competing phases and elements may have used any of our builds. Put on one zero, their energies agreed within 0.13 meV per atom in nine of ten, but about one magnetic run in fifty ended in another state."}, "notes": ["A learned potential took the relaxation's first steps, and DFT finished it. No distortion of lower symmetry was looked for, except any that an order of spins or orbitals brings, so the crystal may be unstable against one.", "The hull is built from a list of measured and predicted phases of these elements, in the same method. Most of those were relaxed by a learned potential and then loosely by DFT, which in a few left the potential's cell as it was.", "The formation energy leaves out zero-point energy, which matters with so much hydrogen.", "The formation energy is relative to fcc Al and H₂ molecules.", "A real form can lie above another if it is made at high pressure or temperature. DFT can also misrank two forms, as r²SCAN puts rutile above anatase, and hcp Co above bcc.", "The gap in r²SCAN is typically 20 to 30% too narrow, by our tests."], "structure": {"origin_choice": 2, "cell": {"a": 9.003}, "sites": [["Al", "16c", 0, 0, 0], ["H", "48f", 0.3191, 0.125, 0.125]], "relaxed_in": "r²SCAN", "before_relaxation": {"source": "a calculated one from the Materials Project", "space_group": "Fd-3m", "origin_choice": 2, "cell": {"a": 8.979}, "sites": [["Al", "16c", 0, 0, 0], ["H", "48f", 0.3199, 0.125, 0.125]]}}, "values": {"formation_energy_eV_per_atom": -0.058, "energy_above_hull_meV_per_atom": 10, "cohesive_energy_eV_per_atom": 2.71, "band_gap_eV": 3.83, "gap_is_direct": false, "least_direct_gap_eV": 4.04, "density_g_per_cm3": 1.09, "volume_Å3_per_atom": 11.4, "magnetic_order": "none", "dimensions_of_bonding": 3, "is_polar": false, "nearest_neighbours_Å": {"Al–H": 1.71}, "neighbours": {"Al": "6 H at 1.71 Å [AlH₆ octahedron]", "H": "2 Al at 1.71 Å (137° apart)"}, "shortest_distances_of_other_pairs_Å": {"Al–Al": 3.18}, "lowest_mixture_of_other_formulas": [{"formula": "H2", "share_of_atoms": 0.75}, {"formula": "Al", "share_of_atoms": 0.25}], "energy_above_that_mixture_meV_per_atom": -58}, "measured": ["The measured enthalpy of formation is −0.0207 eV per atom, by differential scanning calorimetry, taken here to be of the form with space group Fd-3m (Graetz and Reilly, Journal of Alloys and Compounds, 2006).", "A measured enthalpy of formation is usually for about 298 K, and from the elements in their standard states. It includes zero-point motion and the heat that the compound and its elements take up from 0 K, which a calculated formation energy leaves out.", "Measured on AlH3 (R-3c): cohesive energy 2.67 eV per atom.", "Measured on AlH3 (α, R-3c): density 1.477 g/cm³.", "Measured on AlH3 (R-3c): density 1.48 g/cm³.", "Measured: formation enthalpy -7.99 kJ/mol (by differential scanning calorimetry).", "Measured on AlH3 (R-3c): optical gap 3.72 eV (powder, UV-vis diffuse reflectance absorption edge).", "Measured on AlH3 (Pnnm): volume 9.52 Å³/atom (293 K, diffraction)."], "notes_on_the_results": {"notes": ["Through its 6 H, Al shares corners with 6 Al (Al–H–Al 137°).", "The crystal lies 10 meV per atom above another structure of this formula, one from the Materials Project in space group R-3c. That structure has a formation energy of −0.068 eV per atom and 8.4 Å³ per atom, and is listed with 8 atoms in its primitive cell. On its own mesh of k-points, that structure's gap is 3.0 eV in r²SCAN. The Materials Project or the COD lists a sample in that space group.", "The relaxed crystal is itself among the listed phases, one from the Materials Project, and the Materials Project or the COD lists a sample in its space group.", "No moments survive from a start with parallel spins.", "The band gap is indirect, from Γ to X. The least direct gap lies at Γ."]}, "run_times": {"relaxation_and_ground_state": ["r²SCAN single point, 2 runs (16 atoms): 3 s (4×4×4 k-mesh, spin-polarised) and 4 s (6×6×6 k-mesh) on 4 vCPUs.", "r²SCAN relaxation (16 atoms, 4×4×4 k-mesh, 6 steps): 5 s on 4 vCPUs (AMD EPYC).", "r²SCAN single point with band energies, 2 runs (16 atoms, 4×4×4 k-mesh): 6 s (bands at 12 k-points) and 7 s (bands at 32 k-points) on 4 vCPUs (AMD EPYC).", "Together these used 1.7 vCPU-minutes."]}}